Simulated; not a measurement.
{"formula": "BaAgAuS2", "space_group": "Cmme", "property": "electronic permittivity and Born charges", "method": {"name": "HSE06 perturbation theory, with the ions held, on the structure from r²SCAN", "program": "dft", "known_error": "In our tests of HSE06 on 19 crystals without moments, the electronic permittivity was typically 2% from the measured one, and at worst 35% too low."}, "notes": ["The indices and the reflectance, at normal incidence, hold well below the gap and above the vibrations, and the polarisability is by Clausius and Mossotti's relation. A single permittivity is a mean over directions, and the single index and the reflectance follow from the mean electronic permittivity. The principal indices are listed lowest first, and the birefringence is their spread.", "Tensors have x along a and y in the plane of a and b, and a Born tensor is that of the atom at its site's listed position, with a row for each direction of the field.", "The structure's stability wasn't tested in HSE06.", "The values leave out spin–orbit coupling.", "The remaining notes are on the crystal's structure and ground state.", "r²SCAN puts Cu's and Ag's filled d levels too high, so such a compound's gap is typically 0.6 to 1.1 eV too narrow, and can close."], "caution": "Some of these results are doubtful; see the notes after them.", "values": {"electronic_permittivity": 6.79, "refractive_index": 2.61, "principal_refractive_indices": [2.546, 2.574, 2.695], "birefringence": 0.149, "reflectance_below_the_gap": 0.198, "electronic_polarisability_Å3_per_formula_unit": 18.4, "electronic_permittivity_tensor": [[6.63, 0, 0], [0, 7.27, 0], [0, 0, 6.48]], "born_charges_e": [{"site": "Ag", "mean": 1.1, "tensor": [[1.19, 0, 0], [0, 1.0, 0], [0, 0, 1.12]]}, {"site": "Ba", "mean": 3.22, "tensor": [[2.75, 0, 0], [0, 3.72, 0], [0, 0, 3.18]]}, {"site": "Au", "mean": 0.47, "tensor": [[0.56, 0, 0], [0, 0.44, 0.96], [0, 0.9, 0.42]]}, {"site": "S", "mean": -2.4, "tensor": [[-2.25, 0, 0], [0, -2.58, -0.06], [0, -0.03, -2.36]]}]}, "structure": {"cell": {"a": 6.034, "b": 14.048, "c": 5.514}, "sites": [["Ag", "4a", 0.25, 0, 0], ["Ba", "4g", 0, 0.25, 0.2545], ["Au", "4d", 0, 0, 0.5], ["S", "8m", 0, 0.1326, 0.7581]], "relaxed_in": "r²SCAN", "starting_structure": "a calculated one from the Alexandria database"}, "ground_state": {"method": "r²SCAN", "program": "dft", "energy_above_hull_meV_per_atom": 37, "magnetic_order": "none"}, "notes_on_the_results": {"notes": ["Those differ slightly, which adds to the error of any difference between the runs, and can by itself fail a check.", "The field's k-mesh was a little too coarse. So HSE06's response is corrected by two thirds of the change that r²SCAN shows from that mesh to a converged one, since HSE06's electronic permittivity changed by about that share in our tests. Uncorrected, the mean electronic permittivity is 6.62.", "Where the gap without exact exchange is narrow or closed, as it is here, HSE06's electronic permittivity can be far off."]}, "run_times": {"this_property": ["HSE06 single point (10 atoms, 36 k-points): 17 s on 16 vCPUs (Intel Xeon).", "HSE06 DFPT permittivity and Born charges with their ground state (10 atoms, 36 k-points): 11 min on 16 vCPUs (Intel Xeon).", "r²SCAN DFPT permittivity and Born charges with their ground state (10 atoms, 36 k-points): 67 s on 16 vCPUs (Intel Xeon).", "r²SCAN DFPT permittivity and Born charges with their ground state (10 atoms, 90 k-points, further k-points of its own for the field's response): 36 s on 16 vCPUs (AMD EPYC).", "Together these used 3.5 vCPU-hours."]}}